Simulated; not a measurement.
{"formula": "ZrRhBi", "space_group": "F-43m", "property": "band gap under pressure", "method": {"name": "r²SCAN, from cells of slightly less and more volume with the shape and atoms relaxed, at 0 K", "program": "dft", "known_error": "In our tests of r²SCAN on nine mostly stiff crystals without moments, the gap's dE/d ln V was on average 1.0 eV from the measured one and its dE/dP 7 meV per GPa, though a soft crystal's error per GPa can be many times that."}, "notes": ["The slopes leave out spin–orbit coupling, which can change them."], "caution": "The crystal's structure or ground state is in some doubt; see the notes after the results.", "structure": {"cell": {"a": 6.406}, "sites": [["Zr", "4a", 0, 0, 0], ["Rh", "4c", 0.25, 0.25, 0.25], ["Bi", "4b", 0.5, 0.5, 0.5]], "relaxed_in": "r²SCAN", "starting_structure": "a calculated one, made by putting other elements into a structure from the Materials Project or the Crystallography Open Database and relaxing it with the learned potential PET-OMat"}, "values": {"gap_slope_with_pressure_meV_per_GPa": 8.6, "gap_slope_with_log_volume_eV": -1.15, "least_direct_gap_slope_with_log_volume_eV": -8.12, "hydrostatic_bulk_modulus_GPa": 134}, "ground_state": {"method": "r²SCAN", "program": "dft", "energy_above_hull_meV_per_atom": 0, "band_gap_eV": 1.14, "band_gap_with_spin_orbit_eV": 1.08, "magnetic_order": "none"}, "notes_on_the_results": {"notes": ["With 2% less and more volume (steps of 0.02 in ln V), and the shape and atoms relaxed, the pressure changes by +2.81 and −2.56 GPa, which is a bulk modulus of 134 GPa.", "The r²SCAN gap changes by +23 meV when squeezed and by −23 meV when stretched, so dE/d ln V is −1.15 eV and dE/dP is 8.6 meV per GPa.", "The least direct gap changes by +165 meV when squeezed and by −160 meV when stretched, so its dE/d ln V is −8.12 eV and its dE/dP is 60.5 meV per GPa.", "The remaining notes are on the crystal's structure and ground state.", "Spin–orbit coupling narrows the gap in r²SCAN little, if at all. In our tests on such compounds of Pb, Bi or Po, that gap was typically 20 to 30% narrower than HSE06's, which may itself be too wide."]}, "run_times": {"this_property": ["r²SCAN relaxation in a fixed cell, 3 runs (3 atoms, 8×8×8 k-mesh, 1 step): 6 to 7 s each on 4 vCPUs (AMD EPYC), summing to 20 s.", "r²SCAN single point with band energies, 3 runs (3 atoms, 5×5×5 k-mesh, bands at 32 k-points): 6 to 7 s each on 4 vCPUs (AMD EPYC), summing to 19 s.", "Together these used 2.6 vCPU-minutes."]}}